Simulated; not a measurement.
{"reaction": "[SnF₄(H₂O)₂] + 2 e⁻ ⇌ [SnF₄]²⁻ + 2 H₂O", "what": "Reduction of Sn(IV) with 4 × fluoride, at a net charge of 0, to Sn(II), with no proton", "ligand": {"name": "fluoride", "as_a_neutral_molecule": "HF", "SMILES_without_its_movable_protons,_and_with_its_donors_numbered": "[F-:1]"}, "about": "An equilibrium in water at 25 °C and infinite dilution, of the sort that decides what wet etches, cleans and polishes dissolve and keep in solution. A complex here has one central atom, and is given in its lowest form found, with whatever number of bound waters that has. Ions and ligands are crossed to fill series, so many of these species would really precipitate, polymerise or react further, or form too slowly to be seen, and none of that is considered.", "series": ["Reduction of M(IV) with 4 × fluoride, at a net charge of 0, to M(II), with no proton", "Reduction of Sn(IV) with 4 × L, at a net charge of 0, to Sn(II), with no proton", "Reduction of Sn(IV) with n × fluoride, at a net charge of 0, to Sn(II), with no proton", "Reduction of Sn(IV) with 4 × fluoride, at a net charge of q, to Sn(II), with no proton"], "method": {"solvent": "There are two models of the water, both inside a continuum. The fuller one gives each solute 12 explicit outer waters, beyond any that are bound to its centre. The other has no outer waters. The continuum has no hydrogen bonds, and hydrates small or highly charged ions too weakly, so without outer waters a reaction that neutralises charge is often too favourable by many powers of ten.", "structures": "The learned potential OrbMol-v2, with a cheap continuum and corrections from DFT, searched the number of bound waters, the donors, the protons' places, the shape and the conformation. The lowest forms were then relaxed in B3LYP-D4 by PySCF, in C-PCM water with SMD's radii, with def2-SVP on H to F, def2-TZVP on heavier atoms (less the main groups' f functions), and diffuse functions on N, chalcogens and halogens. They were ranked by their free energy in ωB97M-V, the main method, less 8 kJ/mol for each bound water, which is our estimate of its gain from outer waters. The lowest was given outer waters, as were any close second and any likely form with one or two more bound waters, which may last only among outer ones. The lowest of those was then taken, by that method and the potential's vibrations, or by DFT's own where those were in doubt. It's used in every method. The model with no outer waters uses the form from which that cluster was begun, which needn't be its own lowest. Except under its clusters, a species is described below as it is with no outer waters.", "outer_waters": "The learned potential searched about 250 arrangements of the outer waters on that form, and B3LYP-D4 relaxed the whole of the likeliest cluster in which the solute keeps its protons and ligands. Its vibrations are from one-sided differences of DFT's forces, less the potential's estimate of their anharmonic error. A solute X has the chemical potential of X(H₂O)₁₂, less that of (H₂O)₁₂ at a twelfth of the liquid's concentration. One minimum so stands for the liquid's many arrangements. Bound waters may come off as it relaxes, which leaves more than 12 outer ones, and those further ones are subtracted at water's own chemical potential. The solute's conformation isn't searched again among the waters, so it may keep an inner hydrogen bond that they would really open. A free ligand, or an ion with only water's ligands, usually has the mean of two or three independent searches. Any CCSD(T) value with outer waters is ωB97M-V's, plus what CCSD(T) changes in the reaction without them, in which each proton is for this counted as H₃O⁺ less H₂O. There is none if a species has another form among the waters.", "free_energies": "All methods share the terms for nuclear motion: a rigid rotor with B3LYP-D4's unscaled harmonic vibrations, from differences of its forces, with Grimme's free-rotor entropy for modes under about 100 cm⁻¹. Small imaginary wavenumbers, which waters' nearly free turns often give, count as real. The terms include the spin's multiplicity and the symmetry number, which for a complex and its clusters is that of its donors on the nearest ideal polyhedron, halved if it's chiral and its ligand isn't. A linear complex has the whole molecule's, if that is larger. Other forms, conformers and orbital degeneracy aren't counted. Solutes are at 1 mol/L, and water is the pure liquid.", "energies": "Final energies are single points by PySCF, in the def2-TZVPD basis with density fitting, in SMD's continuum of water at 25 °C, with SMD18's radii for Br and I and at least 2 Å for each metal. Elements past Kr have def2's scalar-relativistic core potentials, and there is no other relativity, no spin–orbit coupling and no counterpoise correction. The second continuum is C-PCM, with 1.2 times the van der Waals radii (1.32 Å for H, and at least 2.4 Å for metals) and no surface tensions. The values in a vacuum are on the same structures. There most ions with two or more negative charges don't bind their last electrons, which only the basis holds in. CCSD(T) is a composite estimate of its basis limit in a vacuum, with ωB97M-V's solvation energy added: Hartree–Fock in quadruple zeta, MP2's correlation extrapolated from triple and quadruple zeta (both by PySCF), and Psi4's DLPNO-CCSD(T) less its local MP2 in triple zeta, with its normal cut-offs, but for a tight one on pairs and looser ones on triples. The bases are jun-cc-pV(n+d)Z for H, B to F and Al to Cl, cc-pwCVnZ for the d block, and aug-cc-pwCVnZ less its highest diffuse shell for the heavier p block, with core potentials from Cu on. The d block's outer cores and the heavier p block's d shells are correlated, and other cores are frozen. On 14 small reactions of ours, the local approximation was 0.014 eV (0.6% of their mean size) from canonical CCSD(T) on average, and at most 0.04 eV (3%), and bound every complex a little too weakly. ωB97M-V was repeated in def2-QZVPPD, as a check of the basis. Psi4 repeated ωB97M-V as a second code, with PCMSolver's IEF-PCM on the same spheres, in the median of five tilings. It began from PySCF's orbitals in a small basis, and took from PySCF SMD's surface tensions and any core potentials' integrals.", "water": "With outer waters, a water molecule's chemical potential is the step from (H₂O)₁₂ to (H₂O)₁₃, by the means of about 16 searches of each. Without them, it's that of one molecule in the continuum, at 55.34 mol/L.", "protons": "With outer waters, the proton's chemical potential is calculated, as the step from (H₂O)₁₂ to H⁺(H₂O)₁₂. Without them it isn't calculated: its hydration free energy is −1112.5 kJ/mol, which Tissandier and colleagues derived from measurements (as given by Kelly, Cramer and Truhlar, J. Phys. Chem. B 111, 408).", "electrons": "The electron is at the standard hydrogen electrode, with H₂ gas at 1 bar calculated in the same method.", "properties": "Charges, spins and Wiberg's bond orders are of ωB97M-V's orbitals in SMD, in intrinsic atomic orbitals that are built on the free atoms' Hartree–Fock orbitals. The frontier levels are that calculation's too, where the lowest empty one is often a diffuse state, and the dipole is about the centre of mass.", "tests": "Of 464 species that were searched again with twice the starts, 13 came out over 14 kJ/mol lower with outer waters, which is 2.5 powers of ten in a constant, and 13 as much higher. The largest fall was 25 kJ/mol. Of 925 searches of outer waters on ions that had several, 1 ended over 25 kJ/mol above their middle one, or the lower of two. Such a stray is left out, but wouldn't be noticed in a complex with a ligand, which nearly always has only one. In 189 reactions with no outer waters, ωB97M-V/def2-QZVPPD was 2.9 kJ/mol from the main method on average (4.2% of their free energies' mean size). In 189 reactions with no outer waters, ωB97M-V by Psi4 was 0.9 kJ/mol from the main method on average (1.3% of their free energies' mean size).", "runs": "The runs below include those on rival forms, whose warnings needn't apply to the forms that are used."}, "results": [{"model": "with 12 outer waters", "equation": "[SnF₄(H₂O)₂] + 2 e⁻ ⇌ [SnF₄]²⁻ + 2 H₂O", "known_error": "Against 76 potentials that were measured, or follow from measured constants, ωB97M-V's values with 12 outer waters were 0.20 V off on average (34% of their mean size), with a mean error of +0.12. The other methods' average misses were: PBE0-D3(BJ) 0.19, r²SCAN-D4 0.31, CCSD(T) 0.08 (on 12). Between like-charged cases that differ only in the ion or the ligand, the 104 changes were off by 35% of their measured mean size, and 96% of the 83 of 0.2 V or more had the right sign. Within one oxidation state, the 46 changes were off by 14% of their measured mean size, and 100% of the 35 of 0.2 V or more had the right sign. The check of ωB97M-V, whose marks were 0.3 V, 50% and 85%, was passed. For the 2 with this case's charges, the mean error was −0.18. For the 4 with this ion, the mean error was −0.08. Too few have this ligand to give an error for those.", "scatter": "Independent searches of one solute's outer waters scatter by about 6 kJ/mol, which here is a standard deviation of about 0.04 in the value.", "standard potential against the hydrogen electrode, in V": {"ωB97M-V": -0.14, "PBE0-D3(BJ)": -0.07, "r²SCAN-D4": -0.17, "CCSD(T)": -0.27}, "agreement": "The 4 methods agree in sign, and span 0.20, or 143% of ωB97M-V's value. They share the structures and the model of the water, whose errors aren't in that spread."}, {"model": "with no outer waters", "equation": "[SnF₄(H₂O)₂] + 2 e⁻ ⇌ [SnF₄]²⁻ + 2 H₂O", "known_error": "Against 76 potentials that were measured, or follow from measured constants, ωB97M-V's values with no outer waters were 0.47 V off on average (83% of their mean size), with a mean error of +0.43. The other methods' average misses were: PBE0-D3(BJ) 0.36, r²SCAN-D4 0.27, LC-ωPBE-D3(BJ) 0.44, CCSD(T) 0.29 (on 12). Between like-charged cases that differ only in the ion or the ligand, the 104 changes were off by 29% of their measured mean size, and 99% of the 83 of 0.2 V or more had the right sign. Within one oxidation state, the 46 changes were off by 18% of their measured mean size, and 100% of the 35 of 0.2 V or more had the right sign. The check of ωB97M-V, whose marks were 0.3 V, 50% and 85%, was missed. For the 2 with this case's charges, the mean error was −0.12. For the 4 with this ion, the mean error was +0.70. Too few have this ligand to give an error for those.", "standard potential against the hydrogen electrode, in V": {"ωB97M-V": -0.09, "PBE0-D3(BJ)": -0.19, "r²SCAN-D4": -0.3, "LC-ωPBE-D3(BJ)": -0.32, "CCSD(T)": -0.32}, "agreement": "The 5 methods agree in sign, and span 0.23. They share the structures and the model of the water, whose errors aren't in that spread.", "in_another_continuum": {"ωB97M-V in C-PCM": -0.05}, "repeats": {"ωB97M-V": -0.091, "ωB97M-V/def2-QZVPPD": -0.146, "ωB97M-V by Psi4": -0.089}}], "free_energy's_parts_kJ_per_mol, with H₂ as the reductant": {"ωB97M-V energy in a vacuum": 3096.6, "ωB97M-V SMD solvation": -747.9, "the protons' cited hydration": -2225.1, "B3LYP-D4 nuclear motion, with spin and symmetry": -106.1, "total with no outer waters": 17.6, "ωB97M-V change to the model with outer waters": 9.0, "total with 12 outer waters": 26.7}, "species": [{"species": "[SnF₄(H₂O)₂]", "spin": "singlet", "coordination_number": 6, "shape": "octahedral", "opposite_each_other": ["F and F", "F and H₂O", "F and H₂O"], "bonds_to_the_centre": [{"donor": "F", "B3LYP-D4_lengths_Å": [1.97, 1.97, 1.971, 1.971], "ωB97M-V_bond_orders": [0.51, 0.52, 0.52, 0.51]}, {"donor": "H₂O", "B3LYP-D4_lengths_Å": [2.183, 2.185], "ωB97M-V_bond_orders": [0.34, 0.34]}], "ωB97M-V_charges_e": {"Sn": 2.17, "F, on average": -0.65, "H₂O, on average": 0.22}, "most_positive_proton": {"on": "O", "ωB97M-V_charge_e": 0.458, "B3LYP-D4_bond_length_Å": 0.975}, "ωB97M-V_levels_eV": {"highest filled": -12.938, "lowest empty": -0.038}, "ωB97M-V_dipole_D": 15.33, "ωB97M-V_SMD_solvation_energy_kJ_per_mol": -191.8, "CCSD_T1_diagnostic": 0.0143, "B3LYP-D4_zero_point_energy_kJ_per_mol": 150.4, "symmetry_number": 2, "searched": {"relaxations by the learned potential": 352, "constitutions ranked by DFT": 12, "forms that DFT began to relax": 9}, "B3LYP-D4_harmonic_wavenumbers_cm⁻¹": "58 82 113 120 137 153 177 183 189 192 199 348 372 493 503 533 545 559 574 739 763 1584 1598 3697 3702 3769 3770", "B3LYP-D4_atoms_Å": "Sn 0.000 0.000 0.000; F -0.844 1.151 1.358; F 0.665 -0.878 -1.633; F 1.734 -0.064 0.933; F -0.698 -1.669 0.781; O -1.874 0.211 -1.099; O 0.670 1.851 -0.949; H 0.414 1.984 -1.881; H -2.392 1.023 -0.943; H -1.828 0.088 -2.066; H 0.446 2.677 -0.479", "its_clusters_with_outer_waters": [{"hydrogen_bonds_given_to_the_outer_waters": 4, "hydrogen_bonds_taken_from_them": 5, "ωB97M-V_charge_on_them_e": 0.29, "B3LYP-D4_bonds_to_the_centre_Å": {"F": [1.994, 1.995, 1.996, 1.997], "H₂O": [2.108, 2.11]}, "ωB97M-V_chemical_potential_less_that_with_no_outer_waters_kJ_per_mol": -39.8}], "the_first_cluster's_B3LYP-D4_atoms_Å": "Sn 0.000 0.000 0.000; F -0.143 0.257 1.973; F 0.153 -0.205 -1.979; F 1.987 -0.090 0.173; F -0.155 -1.979 0.190; O -2.100 0.160 -0.127; O 0.138 2.087 -0.266; H -0.383 2.422 -1.079; H -2.497 0.843 0.515; H -2.476 0.404 -1.063; H -0.209 2.620 0.531; O -1.217 2.869 -2.330; H -1.651 3.725 -2.190; H -1.950 2.211 -2.420; O -1.553 -1.261 3.770; H -1.669 -2.062 3.204; H -0.998 -0.678 3.213; O -5.697 0.708 -2.324; H -6.068 1.519 -1.944; H -5.945 -0.014 -1.690; O -3.146 1.834 1.570; H -3.922 2.288 1.206; H -3.492 1.218 2.273; O -3.013 0.802 -2.412; H -2.686 0.108 -3.036; H -4.008 0.779 -2.417; O -0.859 3.349 1.764; H -1.054 4.282 1.582; H -1.737 2.898 1.802; O -1.674 -1.134 -3.768; H -0.915 -0.887 -3.198; H -1.384 -0.941 -4.673; O -3.923 -0.100 3.260; H -3.075 -0.520 3.576; H -4.495 -0.001 4.036; O -4.068 -1.664 0.952; H -3.396 -1.148 0.463; H -4.180 -1.153 1.787; O 3.017 2.056 1.607; H 2.266 2.667 1.638; H 2.681 1.294 1.094; O -6.269 -1.369 -0.655; H -7.046 -1.227 -0.093; H -5.512 -1.489 -0.027; O -1.923 -3.273 1.877; H -1.249 -2.909 1.267; H -2.759 -2.870 1.555"}, {"species": "[SnF₄]²⁻", "spin": "singlet", "coordination_number": 4, "shape": "seesaw", "bonds_to_the_centre": [{"donor": "F", "B3LYP-D4_lengths_Å": [2.103, 2.103, 2.259, 2.259], "ωB97M-V_bond_orders": [0.44, 0.44, 0.33, 0.33]}], "ωB97M-V_charges_e": {"Sn": 1.09, "F, on average": -0.77}, "ωB97M-V_levels_eV": {"highest filled": -8.218, "lowest empty": 1.286}, "ωB97M-V_dipole_D": 6.13, "ωB97M-V_SMD_solvation_energy_kJ_per_mol": -878.1, "CCSD_T1_diagnostic": 0.0182, "B3LYP-D4_zero_point_energy_kJ_per_mol": 12.1, "symmetry_number": 2, "searched": {"relaxations by the learned potential": 352, "constitutions ranked by DFT": 7, "forms that DFT began to relax": 11}, "B3LYP-D4_harmonic_wavenumbers_cm⁻¹": "101 110 177 184 202 214 273 367 394", "B3LYP-D4_atoms_Å": "Sn 0.000 0.000 0.000; F -0.246 2.089 -0.038; F -1.866 0.048 1.272; F 1.470 0.397 -1.669; F -1.370 -0.232 -1.578", "its_clusters_with_outer_waters": [{"hydrogen_bonds_given_to_the_outer_waters": 0, "hydrogen_bonds_taken_from_them": 7, "ωB97M-V_charge_on_them_e": -0.53, "B3LYP-D4_bonds_to_the_centre_Å": {"F": [2.082, 2.101, 2.235, 2.424]}, "ωB97M-V_chemical_potential_less_that_with_no_outer_waters_kJ_per_mol": -63.0}], "the_first_cluster's_B3LYP-D4_atoms_Å": "Sn 0.000 0.000 0.000; F 0.350 1.900 0.825; F -2.058 0.123 1.276; F 1.467 0.620 -1.569; F -1.339 0.857 -1.345; O -3.033 2.587 -2.302; H -2.370 1.969 -1.902; H -3.698 1.960 -2.659; O -1.852 -0.375 -4.358; H -1.058 0.205 -4.224; H -1.942 -0.459 -5.319; O 0.374 1.196 -3.974; H 0.768 0.927 -3.111; H 0.036 2.106 -3.799; O -3.990 -0.703 -0.378; H -3.278 -0.368 0.223; H -4.805 -0.649 0.142; O -0.123 4.117 -0.589; H -1.075 4.294 -0.413; H 0.060 3.296 -0.074; O 2.543 3.075 -1.667; H 2.155 2.170 -1.612; H 1.799 3.660 -1.451; O -0.666 3.707 -3.325; H -0.360 3.847 -2.399; H -1.591 3.408 -3.199; O -2.857 2.513 1.998; H -2.562 1.603 1.729; H -3.731 2.388 2.396; O -4.789 6.214 0.206; H -4.129 5.487 0.081; H -5.646 5.799 0.029; O -2.899 4.250 -0.122; H -2.917 3.622 0.644; H -3.099 3.688 -0.908; O -4.281 0.174 -3.044; H -4.162 -0.145 -2.121; H -3.434 -0.040 -3.498; O -1.900 -1.629 3.253; H -1.957 -0.983 2.505; H -1.503 -2.420 2.861"}], "run_times": ["a search by a learned potential (OrbMol-v2, with a cheap continuum), with single points by B3LYP-D4 in C-PCM water in PySCF, 3 runs (3 to 14 atoms): 18 to 117 s each on 8 vCPUs (AMD EPYC).", "relaxation of the likeliest forms by B3LYP-D4 in C-PCM water, in PySCF, 2 runs (11 to 14 atoms): 69 to 302 s each on 8 vCPUs (AMD EPYC, Intel Xeon).", "a search by a learned potential (OrbMol-v2, with a cheap continuum), with single points and forces by B3LYP-D4 in C-PCM water in PySCF, 2 runs (11 to 14 atoms): 102 to 124 s each on 8 vCPUs (AMD EPYC, Intel Xeon).", "relaxation of the likeliest forms by B3LYP-D4 in C-PCM water, in PySCF, 3 runs (3 to 8 atoms): 17 to 113 s each on 4 vCPUs (AMD EPYC, Intel Xeon).", "vibrations by B3LYP-D4 in C-PCM water, in PySCF, 5 runs (2 to 11 atoms): 5 to 243 s each on 4 vCPUs (AMD EPYC).", "def2-TZVPD single points in PySCF, in four functionals in SMD water, and in ωB97M-V also in C-PCM and a vacuum, 9 runs (2 to 14 atoms): 5 to 210 s each on 4 vCPUs (AMD EPYC, Intel Xeon).", "a search of outer waters by a learned potential (OrbMol-v2, with a cheap continuum), 2 runs (41 to 47 atoms): 597 to 722 s each on 32 vCPUs (AMD EPYC, Intel Xeon).", "relaxation with outer waters by B3LYP-D4 in C-PCM water, in PySCF, 2 runs (41 to 47 atoms): 704 to 728 s each on 16 vCPUs (AMD EPYC, Intel Xeon).", "vibrations with outer waters by B3LYP-D4 in C-PCM water, in PySCF, 3 runs (41 to 47 atoms): 1,067 to 1,517 s each on 32 vCPUs (AMD EPYC, Intel Xeon).", "def2-TZVPD single points in PySCF, in three functionals in SMD water, 2 runs (41 to 47 atoms): 785 to 822 s each on 16 vCPUs (AMD EPYC).", "a search for forms with more bound waters by a learned potential (OrbMol-v2, with a cheap continuum), with single points by B3LYP-D4 in C-PCM water in PySCF (8 atoms): 22 s on 8 vCPUs (AMD EPYC).", "relaxation by B3LYP-D4 in C-PCM water, in PySCF (2 atoms): 17 s on 4 vCPUs (AMD EPYC).", "ωB97M-V/def2-QZVPPD single point in SMD water, in PySCF, 4 runs (2 to 11 atoms): 5 to 98 s each on 4 vCPUs (AMD EPYC)."]}